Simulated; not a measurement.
{"material": "amorphous Ge₃₀Si₃₀Se₄₀", "family": "infrared chalcogenide glasses", "design": {"base": "Se", "second": "Ge", "second_percent": 30, "third": "Si", "third_percent": 30, "fourth": null, "fourth_percent": 0}, "nominal_atomic_percent": {"Ge": 30.0, "Se": 40.0, "Si": 30.0}, "method": "One cell of this glass, which learned potentials quenched from the melt and DFT then relaxed. One cell's values scatter about the glass's. The melts were cooled under a load, which was chosen to bring six trial glasses near their measured densities. So fast a quench leaves more disorder than a real glass has, and the composition may really crystallise or unmix. VASP then calculated the cells in r²SCAN+rVV10 at one k-point, without spin. A cell counts as relaxed if no force is over 0.15 eV/Å. A learned potential proposes how the ions follow a strain or a field, and directions in which it slides are pinned. That can leave one cell's modulus a fifth too high. The moduli are Voigt's averages, an upper bound. Neighbours are counted within 0.4 Å of the sum of their covalent radii but not across four-membered rings, and their means are over the atoms. The mean bond length averages each kind of bond's median. The formation energy is from the elements' crystals and molecules, whose runs had their own cutoff and k-meshes, with no correction. The electrons' responses are plain r²SCAN's. The spectrum is of independent electrons on a finer mesh, with the empty bands raised by HSE06's shift. Tauc's line is fitted where α is 100,000 to 400,000 per cm. The index is at 1550 nm, from that spectrum alone. The index leaves out the defects' absorption, below the Tauc gap or under 0.25 eV in r²SCAN. A nearly gapless cell's index can be a fifth from the others'.", "check_against_measurements": {"summary": "Against measurements on chalcogenide films and glasses, this method's mean error, and its root-mean-square error in a change, were: density 3% low and 4% (32 cases, and 1 with no value); Young's modulus 14% low and 20% (32 cases); index 7% high and 11% (18 cases); dielectric constant κ 4% high and 24% (8 cases, and 2 with no value); Tauc gap 22% low and 29% (27 cases). Over amorphous materials of all sorts, they were 1% high and 2% for 50 bond lengths, and 1% high and 13% for 53 coordination numbers. Between like materials the Tauc gap did no better than predicting no change. There were too few cases to judge dielectric constant κ. No formation energy or thermal conductivity was compared.", "properties": {"density": {"bar": "met", "least_change_taken_as_resolved": "10%"}, "Young's modulus": {"bar": "missed, with an error in a change of 20%, against a bar of 13% and 44% for predicting no change", "least_change_taken_as_resolved": "22%"}, "refractive index": {"bar": "missed, with an error in a change of 11%, against a bar of 3.5% and 22% for predicting no change", "least_change_taken_as_resolved": "13%"}, "mean bond length": {"bar": "missed, with an error in a change of 2.7% among films, against a bar of 2% and 22% for predicting no change", "least_change_taken_as_resolved": "4%"}, "mean coordination number": {"bar": "missed, with an error in a change of 13% (15% among films), against a bar of 10% and 69% for predicting no change", "least_change_taken_as_resolved": "17%"}}, "failed": {"Tauc gap, between like materials": "an error in a change of 29%, against a bar of 9% and 24% for predicting no change"}}, "atoms_in_the_cell": {"Ge": 30, "Se": 40, "Si": 30}, "density_g_per_cm3": 3.919, "youngs_modulus_gpa": 36.785, "mean_coordination": 3.22, "mean_bond_length_angstrom": 2.394, "formation_energy_ev_per_atom": -0.096, "static_dielectric_constant": 12.445, "refractive_index": 3.114, "tauc_gap_ev": 1.276, "bulk_modulus_gpa": 26.43, "shear_modulus_gpa": 14.505, "electronic_dielectric_constant": 8.81, "hse06_gap_between_levels_at_gamma_ev": 1.443, "failures": [], "structure_from_the_learned_potential": {"cubic_cell_side_angstrom": 13.75, "positions_angstrom": {"Ge": [[10.187, 2.139, 10.292], [6.164, 5.733, 2.777], [9.989, 5.663, 5.781], [4.681, 7.192, 8.135], [9.176, 7.757, 4.765], [7.117, 4.203, 12.666], [1.924, 12.487, 6.831], [7.501, 9.837, 11.555], [2.694, 10.076, 13.487], [9.116, 1.93, 5.775], [1.602, 7.848, 13.646], [1.782, 4.285, 6.883], [4.898, 9.92, 0.766], [3.651, 6.366, 13.686], [9.47, 6.159, 1.101], [7.081, 6.171, 0.545], [4.131, 8.782, 2.836], [6.827, 8.598, 13.723], [4.525, 0.347, 6.406], [5.266, 10.821, 8.149], [2.364, 0.472, 4.983], [8.573, 5.381, 7.76], [5.308, 9.063, 4.994], [6.59, 3.681, 4.03], [8.999, 3.911, 4.391], [9.935, 8.158, 2.417], [10.308, 4.232, 2.349], [6.786, 7.135, 4.779], [10.355, 5.614, 12.644], [7.104, 10.754, 5.196]], "Se": [[13.193, 11.673, 3.733], [9.163, 12.91, 3.087], [3.006, 0.614, 11.506], [3.238, 4.178, 5.036], [2.272, 4.021, 12.185], [1.622, 8.661, 3.211], [9.062, 7.197, 11.338], [5.671, 11.983, 1.802], [11.893, 12.513, 0.73], [12.776, 1.756, 3.327], [7.779, 13.324, 8.115], [12.735, 5.262, 12.713], [3.827, 6.322, 2.458], [3.762, 12.83, 8.383], [3.194, 11.859, 4.475], [10.961, 12.349, 10.717], [0.768, 2.212, 7.412], [5.675, 2.343, 13.107], [11.533, 7.333, 8.609], [13.237, 1.479, 12.093], [0.215, 5.972, 6.353], [8.123, 9.076, 8.315], [11.81, 3.834, 9.347], [3.118, 5.167, 8.849], [1.19, 7.897, 11.254], [2.072, 1.615, 1.226], [0.526, 8.811, 8.034], [12.259, 7.932, 2.931], [1.844, 12.015, 0.83], [10.411, 2.491, 0.481], [12.0, 9.388, 12.322], [11.069, 10.751, 6.723], [6.318, 1.516, 3.091], [6.583, 4.615, 10.216], [5.553, 11.374, 11.709], [0.795, 11.669, 10.504], [8.754, 11.386, 13.374], [0.577, 4.861, 2.632], [5.2, 7.826, 10.419], [11.196, 1.005, 6.614]], "Si": [[9.437, 3.467, 12.235], [4.689, 3.444, 9.421], [13.598, 11.197, 1.499], [7.651, 1.842, 7.703], [4.042, 2.654, 11.552], [10.963, 11.358, 12.765], [12.604, 3.123, 13.55], [5.398, 2.303, 7.474], [5.321, 4.057, 6.014], [1.272, 10.57, 4.452], [12.483, 10.663, 10.423], [2.236, 9.948, 11.143], [12.395, 4.027, 3.551], [0.219, 2.823, 1.703], [12.169, 4.659, 5.795], [7.578, 11.256, 2.903], [12.105, 9.52, 8.374], [3.926, 9.209, 6.928], [6.394, 5.955, 6.851], [9.04, 9.626, 6.262], [9.31, 7.231, 9.055], [7.833, 0.411, 4.462], [8.468, 9.756, 1.357], [6.673, 12.939, 6.102], [1.614, 1.869, 12.761], [1.735, 10.088, 6.649], [12.264, 2.894, 7.34], [13.714, 8.82, 1.387], [8.466, 3.443, 9.172], [4.427, 10.028, 10.236]]}}, "structure_relaxed_by_dft": {"cubic_cell_side_angstrom": 13.784, "positions_angstrom": {"Ge": [[9.482, 1.882, 10.79], [6.768, 5.877, 2.456], [10.119, 5.669, 5.905], [4.903, 7.324, 8.176], [9.38, 7.805, 4.845], [6.744, 4.34, 12.695], [2.112, 12.555, 6.881], [7.363, 9.883, 11.571], [2.823, 10.226, 13.549], [9.086, 1.89, 5.543], [1.872, 7.943, 0.031], [1.89, 3.551, 7.432], [4.957, 9.973, 0.889], [3.165, 5.773, 0.716], [9.204, 6.12, 1.444], [5.698, 6.305, 0.253], [4.186, 8.756, 2.899], [6.759, 8.591, 13.737], [4.681, 0.504, 6.466], [5.403, 10.88, 8.174], [2.532, 0.679, 5.053], [8.557, 5.474, 7.826], [5.44, 9.119, 4.984], [6.711, 3.844, 3.858], [9.088, 3.973, 4.429], [10.043, 8.159, 2.459], [10.463, 4.329, 2.493], [6.999, 7.22, 4.656], [10.018, 5.718, 12.877], [7.237, 10.803, 5.225]], "Se": [[13.371, 11.853, 3.767], [9.177, 12.982, 2.971], [2.722, 0.741, 11.192], [3.166, 3.719, 5.156], [1.994, 4.129, 11.626], [1.67, 8.772, 3.316], [9.079, 7.447, 11.473], [5.754, 12.032, 1.857], [11.974, 12.517, 0.747], [12.897, 1.705, 3.229], [7.92, 13.362, 7.983], [12.42, 5.407, 12.911], [3.891, 6.406, 3.044], [3.984, 12.911, 8.405], [3.351, 11.909, 4.633], [11.026, 12.213, 10.745], [0.329, 1.512, 7.448], [5.372, 2.377, 12.842], [11.601, 7.211, 8.69], [12.961, 1.637, 12.087], [0.338, 5.403, 6.789], [8.281, 9.203, 8.417], [11.23, 3.239, 9.175], [3.394, 5.512, 8.724], [1.423, 7.92, 11.412], [2.043, 1.886, 0.858], [0.643, 8.648, 7.946], [12.386, 8.07, 2.879], [1.949, 12.199, 0.817], [10.27, 2.565, 0.661], [12.228, 9.355, 12.428], [11.299, 10.687, 6.801], [6.328, 1.664, 2.885], [6.587, 4.874, 10.294], [5.597, 11.646, 11.735], [0.839, 11.65, 10.451], [8.885, 11.277, 13.449], [0.604, 4.854, 2.72], [5.337, 8.049, 10.539], [11.045, 0.685, 6.103]], "Si": [[9.115, 3.555, 12.531], [4.822, 3.75, 9.31], [13.774, 11.329, 1.537], [7.89, 1.859, 7.591], [3.821, 2.768, 11.208], [11.089, 11.284, 12.84], [12.414, 3.234, 13.636], [5.652, 2.488, 7.448], [5.326, 4.104, 5.825], [1.374, 10.703, 4.533], [12.6, 10.565, 10.464], [2.336, 10.031, 11.204], [12.51, 3.943, 3.679], [0.188, 2.912, 1.614], [12.246, 4.459, 5.966], [7.664, 11.252, 2.893], [12.293, 9.365, 8.419], [4.048, 9.273, 6.948], [6.429, 6.038, 6.715], [9.21, 9.672, 6.349], [9.373, 7.3, 9.177], [7.758, 0.464, 4.24], [8.475, 9.669, 1.364], [6.74, 13.037, 5.997], [1.384, 2.078, 12.446], [1.84, 10.133, 6.723], [12.086, 2.405, 7.133], [0.136, 8.958, 1.416], [8.859, 3.384, 9.019], [4.507, 10.212, 10.281]]}}, "run_times": ["melt and quench on a learned NEP in LAMMPS, and an anneal on PET-MAD-S 1.6, 6 runs (100 atoms): 1,296 to 1,346 s each on 4 vCPUs (AMD EPYC).", "r²SCAN+rVV10 relaxation in VASP, 6 runs (100 atoms): 310 to 1,901 s each on 16 vCPUs (AMD EPYC).", "r²SCAN response to a field in VASP, 4 runs (100 atoms): 1,047 to 2,130 s each on 16 vCPUs (AMD EPYC, Intel Xeon).", "r²SCAN+rVV10 force constants in VASP, 4 runs (100 atoms): 335 to 651 s each on 16 vCPUs (AMD EPYC).", "r²SCAN+rVV10 elastic constants in VASP, 6 runs (100 atoms): 588 to 908 s each on 16 vCPUs (AMD EPYC, Intel Xeon).", "HSE06 levels in VASP, 4 runs (100 atoms): 106 to 270 s each on 16 vCPUs (AMD EPYC).", "r²SCAN optical spectrum in VASP, 4 runs (100 atoms): 357 to 744 s each on 16 vCPUs (AMD EPYC, Intel Xeon)."]}